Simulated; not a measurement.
{"formula": "Sr2Mg6Ga3", "space_group": "P-62m", "property": "Bader charges", "method": {"name": "r²SCAN, with Bader's analysis of the density", "program": "our DFT code", "known_error": "In our tests on over 100 crystals, our DFT code's and VASP's mean charges of an element differed by 0.01 e in the median, and by about 0.3 e at most, in perchlorates, where our DFT code's match a calculation with all the electrons."}, "notes": ["Sites are numbered by element in the order of the structure's list, and are given only where an element's atoms differ by 0.05 e or more.", "A Bader charge is not an oxidation state: in a salt it's usually smaller, and in an alloy it also counts how the atoms share the space.", "Our own script averages the atoms' charges, and gives any maximum of the density on a bond between two like atoms of a non-metal or metalloid to those atoms.", "Electrons between the atoms, as in an electride, count as an atom's unless the density has a maximum there."], "structure": {"cell": {"a": 8.435, "c": 4.611}, "sites": [["Sr", "2c", "1/3", "2/3", 0], ["Mg", "3f", 0.2079, 0, 0], ["Mg", "3g", 0.7098, 0, 0.5], ["Ga", "3g", 0.3769, 0, 0.5]], "relaxed_in": "r²SCAN", "starting_structure": "a calculated one from the Alexandria database"}, "values": {"mean_charges_e": {"Sr": 1.35, "Mg": 0.97, "Ga": -2.83}, "charges_of_unlike_sites_e": {"Mg1": 0.7, "Mg2": 1.23}, "mean_basin_volumes_Å3": {"Sr": 22.1, "Mg": 14.1, "Ga": 51.9}}, "ground_state": {"method": "r²SCAN", "program": "our DFT code", "energy_above_hull_meV_per_atom": 71, "magnetic_order": "none"}, "run_times": {"this_property": ["Our DFT code, r²SCAN single point with Bader charges (11 atoms, 396 k-points): 47 s on 4 vCPUs (AMD EPYC)."]}}